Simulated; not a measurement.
{"formula": "BaSiO3", "space_group": "R-3m", "property": "point defect", "of": {"defect": "interstitial H"}, "method": {"name": "HSE06 supercell at one k-point, with the atoms held where r²SCAN left them after a search in PBEsol, and corrected for its size", "program": "VASP 6.6.1, with our DFT code for the band gap and the permittivities, and pydefect 0.10.1 for the correction", "known_error": "Hydrogen's levels were 0.09 eV from measured ones on average in eight semiconductors, though in wide gaps it came out deep where a shallow state is also seen."}, "notes": ["Charges from +1 to −1 were calculated, in a supercell of 90 atoms whose images lie 10.8 Å apart. There, at one mean-value k-point, away from Γ, VASP relaxed twelve defect structures with PBEsol, and then, with r²SCAN, the best at each charge that the defect held. A relaxation stops, often at its first step in the second functional, once it is predicted to gain under 4 meV more in the first or 8 meV in the second, and that gain is counted. One that runs out of steps may have up to 50 meV left. The size correction (after Kumagai and Oba) uses a static permittivity of 17 to 27 by axis.", "Only its likeliest places were calculated, so a lower one may have been missed. Only the nearest neighbours are listed, so longer bonds may be left out.", "The remaining notes are on the crystal's structure and ground state.", "A real form can lie above another if it is made at high pressure or temperature. DFT can also misrank two forms, as r²SCAN puts rutile above anatase, and hcp Co above bcc.", "The gap in r²SCAN is typically 20 to 30% too narrow, by our tests."], "caution": "Some of these results are doubtful; see the notes after them.", "values": {"host_band_gap_eV": 5.31, "stable_charges": [1, -1], "transition_levels": [{"charges": "+1/-1", "above_valence_band_eV": 3.1, "below_conduction_band_eV": 2.21}]}, "structure": {"cell": {"a": 5.552, "c": 19.967}, "sites": [["Ba", "3a", 0, 0, 0], ["Ba", "6c", 0, 0, 0.2135], ["Si", "3b", 0, 0, 0.5], ["Si", "6c", 0, 0, 0.3806], ["O", "9e", 0.5, 0, 0], ["O", "18h", 0.1413, 0.8587, 0.5583]], "relaxed_in": "r²SCAN", "starting_structure": "a calculated one from the Materials Project"}, "ground_state": {"method": "r²SCAN", "program": "our DFT code", "energy_above_hull_meV_per_atom": 256, "magnetic_order": "none"}, "notes_on_the_results": {"notes": ["VASP then ran HSE06 on three of the defect's structures and on the perfect cell, with the atoms held. Those are the states that were stable in r²SCAN or might become so, and the hybrid hasn't tested any other charge. The valence-band top is the perfect cell's highest level, moved by r²SCAN's step from its k-point to the true top, and the gap of 5.3 eV is HSE06's by our DFT code.", "As the Fermi level rises through the gap, the defect's charge goes from +1 to −1. (+1/−1) lies 3.10 eV above the valence-band top and 2.21 eV below the conduction-band bottom. It takes more than one electron at once (negative U), and there the charge 0 lies 0.91 eV higher.", "Counting from the valence-band top, the study from r²SCAN's energies, in the same gap, has (+1/−1) at 3.17 eV.", "At a charge of +1, it has 1 O at 0.99 Å. At a charge of −1, it has 1 Si at 1.41 Å, and one O atom has moved 0.8 Å away from it.", "HSE06 often makes so wide a gap too narrow, by a few tenths of an eV or, in the widest, by over 2 eV, so levels may lie further from one edge or both than is given, and one just inside the true gap may be missed.", "The remaining notes are on the crystal's structure and ground state.", "The crystal lies 256 meV per atom above another structure of this formula, one from the Materials Project in space group C2/c."]}, "run_times": {"this_property": ["Our DFT code, r²SCAN single point (15 atoms, 4×4×4 k-mesh): 9 s on 4 vCPUs (AMD EPYC).", "Our DFT code, HSE06 single point with band energies (15 atoms, 36 k-points, bands at 1 k-point): 25 s on 16 vCPUs (AMD EPYC).", "Our DFT code, r²SCAN single point with band energies (15 atoms, 128 k-points, bands at 4 k-points): 8 s on 4 vCPUs (AMD EPYC).", "Our DFT code, r²SCAN DFPT Γ-point phonons, permittivity and Born charges with their ground state (15 atoms, 4×4×4 k-mesh, further k-points of its own for the field's response): 27 s on 16 vCPUs (AMD EPYC).", "pydefect, finite-size charge corrections, 14 runs: 2 to 3 s each on 4 vCPUs, summing to 36 s.", "Its runs, timed or not, include those on the perfect crystal, and the semilocal search for the defect's structures."]}}